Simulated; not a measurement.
{"formula": "C22H4F8O2", "space_group": "P-1", "property": "band gap", "method": {"name": "HSE06, without phonons or spin–orbit coupling, but for the values that name the coupling", "program": "dft", "known_error": ""}, "notes": ["HSE06's band edges were sought on its k-mesh, at points where the ground state's bands lie at or near their edges, and where its own levels pointed to a narrower gap. So a place that symmetry doesn't fix is usually taken from those bands, and is only rough.", "Coordinates of k are in the reciprocal axes of the conventional cell."], "structure": {"cell": {"a": 4.833, "b": 5.411, "c": 14.442, "alpha": 91.93, "beta": 92.01, "gamma": 101.18}, "sites": [["C", "2i", 0.0557, 0.0769, 0.2888], ["C", "2i", 0.0696, 0.1483, 0.8902], ["C", "2i", 0.1208, 0.7692, 0.1677], ["C", "2i", 0.1197, 0.1846, 0.379], ["C", "2i", 0.1362, 0.8416, 0.7728], ["C", "2i", 0.1861, 0.8743, 0.2581], ["C", "2i", 0.1982, 0.9496, 0.8601], ["C", "2i", 0.3064, 0.0949, 0.4373], ["C", "2i", 0.3657, 0.2097, 0.5321], ["C", "2i", 0.3735, 0.7853, 0.3191], ["C", "2i", 0.4337, 0.8922, 0.4072], ["H", "2i", 0.0209, 0.3369, 0.4034], ["H", "2i", 0.4738, 0.632, 0.2975], ["O", "2i", 0.2524, 0.3802, 0.5599], ["F", "2i", 0.1352, 0.2513, 0.9747], ["F", "2i", 0.2457, 0.5837, 0.1373], ["F", "2i", 0.2643, 0.6549, 0.7465], ["F", "2i", 0.379, 0.8684, 0.9173]], "relaxed_in": "r²SCAN+rVV10", "starting_structure": "a measured one from the Crystallography Open Database"}, "values": {"band_gap_eV": 2.54, "gap_type": "indirect", "valence_top_at": "zone-boundary point k = (0, 0.5, 0)", "conduction_bottom_at": "zone-boundary point k = (0.5, −0.5, 0)", "least_direct_gap_eV": 2.73, "least_direct_gap_at": "near k = (0.05, −0.37, 0.02)", "band_gap_with_spin_orbit_eV": 2.54}, "ground_state": {"method": "r²SCAN+rVV10", "program": "dft", "energy_above_hull_meV_per_atom": 296, "band_gap_eV": 1.88, "magnetic_order": "none"}, "notes_on_the_results": {"notes": ["Spin–orbit coupling doesn't change the gap in r²SCAN on this structure, and so is taken not to change HSE06's.", "The remaining notes are on the crystal's structure and ground state.", "Its volume ends 7% smaller than in the measured structure from which it began. The calculation leaves out thermal and zero-point expansion."]}, "run_times": {"this_property": ["HSE06 single point with band energies (36 atoms, 30 k-points, bands at 8 k-points): 27 s on 16 vCPUs (AMD EPYC).", "r²SCAN single point, 2 runs (36 atoms): 6 s (30 k-points) and 12 s (112 k-points) on 16 vCPUs (AMD EPYC).", "r²SCAN single point with band energies, 3 runs (36 atoms, 30 k-points): from 10 s (bands at 52 k-points) to 19 s (bands at 99 k-points) on 16 vCPUs (AMD EPYC), summing to 39 s.", "r²SCAN+SOC single point with band energies (36 atoms, 30 k-points, with a search for the band edges over many further k-points): 28 s on 16 vCPUs (AMD EPYC).", "Together these used 30 vCPU-minutes.", "Of these, the runs added for a study of the band edges with spin–orbit coupling (methods run: r²SCAN, r²SCAN+SOC) used 23 vCPU-minutes.", "A calculation may also rest on runs that weren't added for it."]}}